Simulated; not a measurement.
{"material": "amorphous Hf₅₉Ta₂₈Al₁₃ oxide", "family": "amorphous high-κ oxides", "design": {"base": "Hf", "second": "Ta", "second_percent": 28, "third": "Al", "third_percent": 13, "fourth": null, "fourth_percent": 0, "nitrogen": 0}, "nominal_atomic_percent": {"Al": 4.23, "Hf": 19.19, "O": 67.48, "Ta": 9.11}, "method": "One cell of this glass, which learned potentials quenched from the melt and DFT then relaxed. One cell's values scatter about the glass's. Springs kept the hot anions from pairing. So fast a quench leaves more disorder than a real glass has, and the composition may really crystallise or unmix. VASP then calculated the cells in r²SCAN+rVV10 at one k-point, without spin. A cell counts as relaxed if no force is over 0.15 eV/Å. A learned potential proposes how the ions follow a strain or a field, and directions in which it slides are pinned. That can leave one cell's modulus a fifth too high. The moduli are Voigt's averages, an upper bound. Neighbours are counted within 1.32 times the cation's usual distance to its three nearest anions, and their means are over the cations. The mean bond length averages each kind of bond's median. The formation energy is from the elements' crystals and molecules, whose runs had their own cutoff and k-meshes, with no correction. The electrons' responses are plain r²SCAN's. The spectrum is of independent electrons on a finer mesh, with the empty bands raised by HSE06's shift. Tauc's line is fitted where α is 30,000 to 200,000 per cm, and no gap is given where it ends well below the cells' lowest transitions. The index is at 633 nm, from ε∞ in a finite field, with that spectrum's dispersion.", "check_against_measurements": {"summary": "Against measurements on dense films and bulk glasses of oxides and oxynitrides, this method's mean error, and its root-mean-square error in a change, were: density 1% low and 5% (45 cases); Young's modulus 18% low and 21% (29 cases); index 1% high and 3% (34 cases); dielectric constant κ 3% low and 37% (76 cases); Tauc gap 13% low and 23% (31 cases, and 1 with no value). Over amorphous materials of all sorts, they were 1% high and 2% for 50 bond lengths, and 1% high and 13% for 53 coordination numbers. No formation energy or thermal conductivity was compared.", "properties": {"density": {"bar": "met", "least_change_taken_as_resolved": "12%"}, "Young's modulus": {"bar": "missed, with an error in a change of 21% (23% among films), against a bar of 11% and 64% for predicting no change", "least_change_taken_as_resolved": "26%"}, "refractive index": {"bar": "missed, with an error in a change of 4.1% among films, against a bar of 3.5% and 19% for predicting no change", "least_change_taken_as_resolved": "7%"}, "dielectric constant κ": {"bar": "missed, with an error in a change of 37% (45% among films), against a bar of 15% and 90% for predicting no change", "least_change_taken_as_resolved": "57%"}, "Tauc gap": {"bar": "missed, with an error in a change of 23%, against a bar of 9% and 39% for predicting no change", "least_change_taken_as_resolved": "26%"}, "mean bond length": {"bar": "missed, with an error in a change of 2.7% among films, against a bar of 2% and 22% for predicting no change", "least_change_taken_as_resolved": "4%"}, "mean coordination number": {"bar": "missed, with an error in a change of 13% (15% among films), against a bar of 10% and 69% for predicting no change", "least_change_taken_as_resolved": "17%"}}}, "atoms_in_the_cell": {"Al": 3, "Hf": 19, "O": 65, "Ta": 9}, "density_g_per_cm3": 8.423, "youngs_modulus_gpa": 141.129, "mean_coordination": 6.065, "mean_bond_length_angstrom": 2.048, "formation_energy_ev_per_atom": -3.468, "static_dielectric_constant": 15.676, "refractive_index": 2.058, "tauc_gap_ev": 4.999, "bulk_modulus_gpa": 117.659, "shear_modulus_gpa": 54.277, "electronic_dielectric_constant": 4.105, "hse06_gap_between_levels_at_gamma_ev": 4.93, "failures": [], "structure_from_the_learned_potential": {"cubic_cell_side_angstrom": 10.689, "positions_angstrom": {"Al": [[6.508, 9.398, 3.284], [6.589, 6.002, 3.474], [0.39, 9.069, 6.558]], "Hf": [[3.845, 9.822, 5.491], [9.063, 9.731, 9.511], [1.807, 1.688, 5.303], [3.33, 10.054, 2.225], [1.784, 5.723, 6.278], [1.41, 4.777, 0.603], [5.939, 7.814, 0.695], [0.203, 1.538, 0.316], [6.659, 4.19, 0.15], [1.457, 7.332, 9.107], [9.442, 7.139, 0.73], [0.41, 9.98, 3.175], [3.195, 7.051, 3.234], [9.432, 4.88, 9.012], [8.347, 1.95, 8.114], [2.48, 0.072, 8.273], [3.571, 2.324, 0.045], [8.889, 1.345, 4.435], [7.805, 9.695, 6.383]], "O": [[10.508, 8.924, 4.907], [2.476, 0.024, 4.003], [6.603, 2.519, 7.06], [7.872, 3.549, 9.301], [5.698, 5.889, 8.12], [6.665, 10.179, 1.709], [6.791, 2.153, 0.496], [0.053, 3.49, 9.993], [2.407, 5.359, 2.249], [1.22, 1.484, 7.302], [3.951, 0.645, 0.936], [8.281, 7.764, 5.641], [0.125, 6.09, 10.249], [7.144, 4.606, 2.148], [7.9, 8.302, 0.034], [2.754, 6.238, 10.346], [4.254, 8.256, 1.769], [1.667, 3.637, 6.348], [6.772, 8.366, 7.646], [7.614, 10.093, 4.447], [4.879, 5.821, 3.0], [9.614, 9.401, 7.531], [1.178, 0.181, 1.522], [1.779, 2.854, 1.071], [4.373, 0.854, 8.904], [1.849, 1.527, 9.637], [4.129, 4.045, 7.377], [0.169, 0.897, 4.561], [5.072, 3.467, 4.607], [10.405, 8.398, 10.15], [9.849, 8.016, 2.573], [9.887, 0.98, 9.13], [2.965, 5.458, 4.68], [0.64, 5.155, 8.009], [4.97, 3.645, 9.809], [2.491, 2.849, 3.85], [3.715, 1.318, 6.152], [7.377, 0.04, 8.604], [9.126, 0.184, 0.472], [4.885, 9.959, 3.705], [8.5, 5.82, 7.519], [3.928, 9.348, 7.554], [10.282, 5.163, 1.854], [3.438, 7.998, 4.973], [1.839, 10.072, 6.401], [0.281, 6.183, 4.922], [1.935, 9.236, 9.308], [9.836, 3.216, 7.641], [3.021, 6.357, 7.87], [4.348, 3.4, 1.645], [9.422, 2.61, 1.43], [5.457, 6.004, 10.657], [8.438, 5.809, 3.741], [8.609, 0.921, 6.357], [8.283, 5.627, 10.616], [5.316, 8.979, 9.924], [2.543, 3.954, 9.441], [6.755, 7.692, 2.729], [9.307, 0.201, 2.824], [9.549, 3.295, 4.246], [0.92, 7.532, 7.159], [6.314, 6.042, 5.262], [1.869, 8.526, 2.649], [7.512, 2.086, 3.15], [5.833, 10.345, 6.414]], "Ta": [[7.765, 1.003, 1.575], [5.471, 10.053, 8.415], [3.74, 4.105, 3.277], [4.949, 2.807, 6.348], [1.063, 3.162, 8.214], [4.11, 5.319, 9.115], [6.933, 6.59, 6.919], [9.596, 7.213, 4.333], [8.974, 4.032, 2.653]]}}, "structure_relaxed_by_dft": {"cubic_cell_side_angstrom": 10.658, "positions_angstrom": {"Al": [[6.501, 9.366, 3.278], [6.574, 5.966, 3.464], [0.387, 9.047, 6.544]], "Hf": [[3.834, 9.782, 5.476], [9.034, 9.683, 9.491], [1.796, 1.686, 5.277], [3.32, 10.026, 2.222], [1.804, 5.713, 6.256], [1.395, 4.757, 0.6], [5.925, 7.791, 0.707], [0.209, 1.534, 0.317], [6.612, 4.17, 0.163], [1.437, 7.305, 9.081], [9.41, 7.101, 0.742], [0.404, 9.952, 3.162], [3.178, 7.022, 3.222], [9.397, 4.864, 8.998], [8.321, 1.941, 8.111], [2.467, 0.092, 8.234], [3.586, 2.315, 0.019], [8.862, 1.345, 4.431], [7.782, 9.678, 6.371]], "O": [[10.452, 8.913, 4.901], [2.474, 0.022, 3.999], [6.592, 2.517, 7.038], [7.839, 3.539, 9.284], [5.688, 5.862, 8.091], [6.646, 10.136, 1.702], [6.749, 2.132, 0.484], [0.052, 3.481, 9.972], [2.399, 5.337, 2.247], [1.191, 1.475, 7.269], [3.944, 0.64, 0.926], [8.231, 7.744, 5.61], [0.101, 6.061, 10.206], [7.105, 4.595, 2.16], [7.881, 8.271, 0.028], [2.726, 6.223, 10.325], [4.239, 8.232, 1.77], [1.661, 3.626, 6.323], [6.736, 8.344, 7.625], [7.6, 10.085, 4.432], [4.867, 5.816, 2.983], [9.583, 9.361, 7.516], [1.185, 0.178, 1.517], [1.784, 2.843, 1.063], [4.36, 0.879, 8.886], [1.843, 1.537, 9.599], [4.096, 4.042, 7.337], [0.163, 0.885, 4.552], [5.064, 3.439, 4.573], [10.386, 8.368, 10.148], [9.829, 8.005, 2.567], [9.874, 0.965, 9.107], [2.978, 5.412, 4.663], [0.655, 5.148, 7.99], [4.968, 3.629, 9.733], [2.478, 2.825, 3.802], [3.688, 1.305, 6.151], [7.361, 0.034, 8.575], [9.093, 0.183, 0.466], [4.879, 9.914, 3.702], [8.497, 5.819, 7.503], [3.906, 9.316, 7.544], [10.256, 5.157, 1.846], [3.396, 7.954, 4.975], [1.833, 10.04, 6.372], [0.32, 6.182, 4.888], [1.89, 9.23, 9.254], [9.8, 3.218, 7.63], [3.02, 6.364, 7.845], [4.38, 3.424, 1.591], [9.395, 2.601, 1.419], [5.417, 5.989, 10.623], [8.427, 5.777, 3.742], [8.592, 0.924, 6.353], [8.234, 5.605, 10.608], [5.3, 8.962, 9.916], [2.539, 3.942, 9.413], [6.758, 7.662, 2.728], [9.276, 0.214, 2.808], [9.546, 3.289, 4.25], [0.915, 7.508, 7.133], [6.299, 5.978, 5.248], [1.86, 8.504, 2.65], [7.501, 2.116, 3.141], [5.811, 10.319, 6.39]], "Ta": [[7.745, 1.0, 1.571], [5.447, 10.024, 8.396], [3.733, 4.085, 3.25], [4.934, 2.796, 6.325], [1.054, 3.151, 8.186], [4.097, 5.311, 9.087], [6.925, 6.571, 6.889], [9.577, 7.2, 4.321], [8.944, 4.019, 2.663]]}}, "run_times": ["melt and quench on the learned potential PET-MAD-S 1.6 (with VASP's single points, to correct its pressure), 6 runs (96 to 102 atoms): 4,846 to 7,751 s each on 4 vCPUs (AMD EPYC, Intel Xeon).", "r²SCAN+rVV10 relaxation in VASP, 6 runs (96 to 102 atoms): 255 to 2,541 s each on 16 vCPUs (AMD EPYC, Intel Xeon).", "r²SCAN response to a field in VASP, 4 runs (96 to 102 atoms): 1,152 to 2,354 s each on 16 vCPUs (AMD EPYC, Intel Xeon).", "r²SCAN+rVV10 force constants in VASP, 4 runs (96 to 102 atoms): 695 to 922 s each on 16 vCPUs (AMD EPYC, Intel Xeon).", "r²SCAN+rVV10 elastic constants in VASP, 6 runs (96 to 102 atoms): 805 to 2,781 s each on 16 vCPUs (AMD EPYC, Intel Xeon).", "HSE06 levels in VASP, 4 runs (96 to 102 atoms): 169 to 204 s each on 16 vCPUs (AMD EPYC, Intel Xeon).", "r²SCAN optical spectrum in VASP, 4 runs (96 to 102 atoms): 571 to 942 s each on 16 vCPUs (AMD EPYC, Intel Xeon)."]}